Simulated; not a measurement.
{"material": "amorphous SiO₂/largely crystalline HfO₂ with an oxide layer of 50% B and 50% Sc", "family": "dipole layers between amorphous silica and largely crystalline hafnia", "design": {"dopant": "B", "codopant": "Sc", "share": 50}, "added_cations_1e14_per_cm2": {"B": 3.63, "Sc": 3.63}, "method": "Learned potentials made this structure. NEP89 quenched the two films, and PET-MAD relaxed them, and then, with every mass set to 25 u, melted the middle of the stack at 5000 K, held it at 3200 K for 4.5 ps, cooled it to 1400 K in 9 ps and then to 100 K, and relaxed it. r²SCAN at 500 eV (PAW, Γ point, dipole correction) then relaxed it for up to 12 steps, towards 0.12 eV/Å. Atoms tagged 0 stayed where the potentials put them, and those tagged 2 moved as one body. The undoped stacks' and crystalline oxides' values were calculated beforehand in the DFT code, with the same PAW files. A threshold shift is the vacuum step of a blank, which is the same stack with a layer of HfO₂, less this stack's.", "check_against_measurements": "This method missed its check: for six elements, differences between mean shifts were 0.32 V off, where 0.25 was allowed and predicting no change gives 0.44. That supports a large change's direction, and not its size. The other quantities are unchecked. No measured shift was compared for B. Measured with Sc alone, in other stacks: −0.05 V for a whole film of its oxide, with fixed charge taken out (Adachi et al., ECS Transactions 11(4), 157, 2007).", "limits": "There is no silicon channel, gate metal or fixed charge, and the layer was put at the interface by hand. The potentials have no explicit long-range electrostatics. PET-MAD's energies favour large dipoles more than r²SCAN's do, so it probably exaggerates differences between layers. The slab's free faces can set its gap. The melt's height is fixed by an assumed volume for each oxide, which the added thickness mostly repeats.", "note": "This is one small glass. Its step scatters from glass to glass by 0.6 to 1.2 V, depending on the layer, so only the mean of many is a prediction. A state's shares are as the DFT code divides it among the atoms, and another division would give other shares.", "zero_of_the_shifts": "The blank only adds HfO₂ to HfO₂, which should shift nothing, yet its vacuum step lies 0.26 ± 0.05 V from that of the stack with no layer, for an unknown cause. So the zero of these shifts is unsure by about that much, and those from the blank were mostly more negative than the measured ones. This layer's mean shift is negative from the blank and positive from the stack with no layer, so the calculation doesn't show which way it moves a threshold.", "threshold_shift_of_all_cells_V": {"mean": -0.208, "standard_error": 0.075, "cells": 126, "mean_from_the_stack_with_no_layer": 0.061}, "r2SCAN": {"vacuum_step_hafnia_less_silica_eV": -1.282, "slab_gap_eV": 4.293, "highest_filled_state_shares": {"Si": 0.0, "O": 0.96, "Hf": 0.04, "B": 0.0, "Sc": 0.0}, "lowest_empty_state_shares": {"Si": 0.01, "O": 0.22, "Hf": 0.04, "B": 0.0, "Sc": 0.73}, "threshold_shift_V": -0.245, "largest_force_left_eV_per_angstrom": 0.325, "dopants": {"B": {"effective_coordination_number": 2.98, "oxygen_bond_angstrom": 1.374, "share_of_its_oxygens_on_Si": 0.5, "share_of_its_oxygens_on_Hf": 0.42}, "Sc": {"effective_coordination_number": 4.23, "oxygen_bond_angstrom": 2.034, "share_of_its_oxygens_on_Si": 0.54, "share_of_its_oxygens_on_Hf": 0.38}}, "Si_O_Si_bridges": 39, "oxygens_on_one_Si": 18, "O_O_bonds": 0}, "structure_from_the_learned_potentials": {"cell_angstrom": [10.5, 10.5, 29.0], "elements": "Si Si O O Si O Si O Si Si O O O O O O Si O O Si O O Si O O O O O Si O O O O Si O O Si Si O O Si O Si Si O O Si Si O O O O O O Si O O O O O O O Si O O Si O Si Si O O Si O O O Hf Hf O Hf Hf O Hf Hf O O O O O O Hf O O O O O O O O O Hf Hf O O O Hf Hf O O O Hf O O O O Hf O Hf O O Hf Hf O Hf Hf Hf Hf O O O O O Hf O Hf O O O O O Hf O O O Hf B B O Sc O B Sc O O O O Sc O O O O O B O Sc", "tags": "10101111000111100010000110110000000110011110001110101001110001100001000111221222111212212211122122212112111212222121112212112121112222112121112211111111111111111111", "positions_angstrom": [[3.337, 5.292, 15.468], [3.743, 7.962, 6.446], [0.674, 6.49, 12.49], [6.683, 7.696, 8.341], [0.895, 5.545, 13.803], [1.323, 7.822, 9.781], [8.937, 0.731, 14.231], [2.73, 5.624, 9.522], [7.82, 4.75, 7.499], [2.595, 2.684, 7.775], [5.491, 1.182, 6.612], [3.549, 9.69, 14.832], [3.661, 4.186, 14.317], [7.787, 3.632, 16.099], [5.971, 9.725, 10.532], [7.615, 5.301, 9.017], [2.109, 6.927, 8.755], [10.08, 1.79, 8.612], [6.233, 6.536, 10.844], [6.416, 6.373, 9.225], [4.412, 10.348, 8.574], [3.906, 3.559, 8.094], [4.159, 0.345, 7.038], [9.412, 0.701, 12.68], [3.232, 9.306, 12.514], [9.396, 4.462, 7.335], [5.833, 2.484, 12.489], [7.673, 1.814, 14.25], [6.806, 7.455, 6.729], [1.114, 6.364, 7.623], [6.284, 1.548, 9.109], [2.072, 2.208, 9.212], [2.573, 7.153, 5.594], [4.028, 4.717, 9.215], [5.128, 5.672, 8.562], [2.187, 1.611, 15.792], [0.03, 8.78, 9.659], [6.64, 1.864, 7.543], [7.368, 5.939, 6.473], [6.044, 10.41, 13.435], [1.089, 0.477, 15.289], [9.969, 5.248, 14.536], [9.913, 7.533, 12.369], [9.496, 8.738, 6.801], [3.752, 9.564, 6.146], [1.523, 3.654, 7.102], [6.12, 1.508, 13.744], [0.705, 1.399, 9.691], [4.538, 3.974, 10.595], [0.493, 5.216, 5.406], [8.568, 6.69, 12.054], [6.892, 3.44, 7.266], [10.181, 1.306, 15.106], [9.544, 8.254, 8.362], [1.056, 6.641, 6.031], [9.892, 8.594, 11.134], [0.684, 10.27, 9.572], [4.343, 1.257, 10.786], [3.296, 7.754, 8.01], [2.926, 1.389, 6.885], [8.011, 1.134, 7.146], [2.013, 6.147, 14.889], [4.489, 2.664, 11.554], [10.473, 7.84, 5.849], [5.292, 7.533, 6.113], [9.605, 1.288, 7.118], [10.063, 10.273, 6.736], [5.307, 0.443, 9.76], [0.107, 3.94, 6.398], [7.954, 8.522, 6.259], [10.096, 2.412, 6.009], [7.009, 6.424, 12.304], [0.806, 9.658, 16.271], [5.863, 4.288, 17.88], [1.773, 4.331, 21.777], [8.492, 0.83, 23.159], [1.546, 5.981, 18.077], [4.491, 7.836, 21.584], [3.246, 0.832, 23.169], [5.907, 2.582, 22.058], [5.816, 9.763, 19.799], [4.349, 0.46, 16.09], [7.056, 2.659, 17.69], [9.743, 4.334, 21.573], [0.343, 2.653, 20.004], [9.742, 0.833, 21.577], [4.542, 2.586, 23.535], [3.159, 0.504, 17.76], [4.492, 0.836, 21.581], [0.659, 6.082, 22.059], [8.15, 0.564, 18.204], [6.243, 7.66, 13.081], [5.663, 2.535, 19.954], [9.74, 7.833, 21.574], [1.772, 7.834, 21.779], [3.209, 5.791, 19.255], [9.79, 2.585, 23.533], [7.35, 9.583, 23.583], [7.349, 6.078, 23.588], [4.392, 0.871, 19.46], [5.906, 9.582, 22.061], [2.456, 7.819, 18.007], [3.237, 9.552, 19.711], [2.099, 2.582, 23.594], [1.674, 9.662, 18.32], [6.849, 9.506, 18.089], [4.674, 6.09, 15.849], [2.1, 9.583, 23.593], [8.464, 8.279, 18.105], [3.244, 7.832, 23.17], [7.021, 0.832, 21.767], [4.492, 4.34, 21.583], [1.772, 0.832, 21.78], [0.342, 9.798, 19.794], [0.659, 2.582, 22.062], [0.485, 4.135, 17.871], [8.418, 4.048, 14.195], [5.598, 7.724, 18.041], [9.791, 9.578, 23.533], [8.495, 7.829, 23.16], [4.642, 4.33, 19.506], [7.348, 2.58, 23.582], [9.72, 1.03, 19.433], [4.176, 7.642, 19.449], [0.658, 9.582, 22.062], [1.858, 2.64, 17.606], [7.022, 4.332, 21.768], [5.572, 6.075, 20.021], [8.428, 2.907, 19.082], [8.426, 9.908, 15.017], [7.018, 7.83, 21.775], [3.244, 4.332, 23.17], [9.79, 6.08, 23.53], [8.495, 4.33, 23.158], [0.584, 5.92, 19.833], [5.896, 9.638, 16.275], [4.541, 6.083, 23.545], [0.612, 1.113, 17.981], [2.098, 6.083, 23.59], [9.726, 4.403, 19.479], [3.201, 2.73, 12.518], [10.314, 7.052, 17.369], [4.543, 9.585, 23.539], [5.904, 6.08, 22.066], [9.088, 7.049, 18.087], [9.852, 1.935, 12.169], [3.243, 2.74, 19.038], [6.32, 6.172, 16.941], [7.018, 5.095, 13.241], [2.768, 9.77, 13.68], [9.634, 8.274, 15.742], [9.404, 3.081, 12.75], [5.608, 1.129, 17.764], [0.241, 1.94, 11.132], [7.638, 7.297, 15.77], [6.779, 8.742, 14.73], [1.519, 4.141, 13.277], [5.2, 1.866, 15.019], [2.707, 4.57, 16.823], [9.866, 8.158, 13.849], [8.545, 5.885, 18.541], [2.79, 3.687, 13.386], [1.55, 10.412, 13.829], [5.129, 9.116, 12.129]]}, "structure_after_r2SCAN": {"cell_angstrom": [10.5, 10.5, 29.0], "elements": "Si Si O O Si O Si O Si Si O O O O O O Si O O Si O O Si O O O O O Si O O O O Si O O Si Si O O Si O Si Si O O Si Si O O O O O O Si O O O O O O O Si O O Si O Si Si O O Si O O O Hf Hf O Hf Hf O Hf Hf O O O O O O Hf O O O O O O O O O Hf Hf O O O Hf Hf O O O Hf O O O O Hf O Hf O O Hf Hf O Hf Hf Hf Hf O O O O O Hf O Hf O O O O O Hf O O O Hf B B O Sc O B Sc O O O O Sc O O O O O B O Sc", "tags": "10101111000111100010000110110000000110011110001110101001110001100001000111221222111212212211122122212112111212222121112212112121112222112121112211111111111111111111", "positions_angstrom": [[3.177, 5.589, 15.38], [3.743, 7.962, 6.446], [0.255, 6.398, 12.42], [6.683, 7.696, 8.341], [0.666, 5.592, 13.784], [1.325, 7.843, 9.773], [8.698, 0.862, 13.988], [2.731, 5.632, 9.521], [7.82, 4.75, 7.499], [2.595, 2.684, 7.775], [5.491, 1.182, 6.612], [3.174, 9.982, 14.825], [3.559, 4.474, 14.246], [7.591, 3.689, 16.035], [5.821, 9.79, 10.626], [7.615, 5.301, 9.017], [2.109, 6.927, 8.755], [10.08, 1.79, 8.612], [6.286, 6.609, 10.834], [6.416, 6.373, 9.225], [4.412, 10.348, 8.574], [3.906, 3.559, 8.094], [4.159, 0.345, 7.038], [9.192, 0.836, 12.454], [2.882, 9.544, 12.499], [9.396, 4.462, 7.335], [5.739, 2.551, 12.354], [7.422, 1.891, 14.119], [6.806, 7.455, 6.729], [1.114, 6.364, 7.623], [6.284, 1.548, 9.109], [2.072, 2.208, 9.212], [2.573, 7.153, 5.594], [4.028, 4.717, 9.215], [5.128, 5.672, 8.562], [1.775, 2.127, 15.674], [0.018, 8.789, 9.658], [6.64, 1.864, 7.543], [7.368, 5.939, 6.473], [5.715, 10.503, 13.371], [0.796, 0.917, 15.176], [9.792, 5.248, 14.582], [9.788, 7.725, 12.458], [9.496, 8.738, 6.801], [3.752, 9.564, 6.146], [1.523, 3.654, 7.102], [5.88, 1.597, 13.635], [0.696, 1.424, 9.702], [4.522, 4.052, 10.597], [0.493, 5.216, 5.406], [8.193, 7.396, 12.607], [6.892, 3.44, 7.266], [9.812, 1.568, 14.929], [9.544, 8.254, 8.362], [1.056, 6.641, 6.031], [9.79, 8.563, 11.074], [0.66, 10.29, 9.63], [4.21, 1.349, 10.705], [3.296, 7.754, 8.01], [2.926, 1.389, 6.885], [8.011, 1.134, 7.146], [1.785, 6.327, 14.792], [4.366, 2.737, 11.506], [10.473, 7.84, 5.849], [5.292, 7.533, 6.113], [9.605, 1.288, 7.118], [10.063, 10.273, 6.736], [5.25, 0.5, 9.774], [0.107, 3.94, 6.398], [7.954, 8.522, 6.259], [10.096, 2.412, 6.009], [6.782, 6.634, 12.398], [0.538, 10.085, 16.153], [5.658, 4.696, 17.74], [1.545, 4.82, 21.598], [8.264, 1.319, 22.98], [1.324, 6.424, 17.913], [4.263, 8.325, 21.404], [3.018, 1.321, 22.989], [5.679, 3.071, 21.879], [5.572, 10.216, 19.685], [4.154, 0.705, 15.975], [6.797, 2.98, 17.689], [9.515, 4.824, 21.394], [0.17, 3.132, 19.8], [9.514, 1.322, 21.398], [4.314, 3.075, 23.356], [2.877, 0.969, 17.579], [4.264, 1.325, 21.402], [0.431, 6.571, 21.88], [7.88, 1.015, 18.116], [5.707, 7.683, 13.091], [5.46, 2.988, 19.754], [9.512, 8.323, 21.395], [1.544, 8.323, 21.6], [2.959, 6.247, 19.106], [9.562, 3.074, 23.354], [7.122, 10.072, 23.404], [7.121, 6.567, 23.409], [4.11, 1.323, 19.306], [5.678, 10.071, 21.882], [2.196, 8.278, 17.867], [2.974, 10.03, 19.559], [1.871, 3.072, 23.415], [1.406, 10.119, 18.172], [6.594, 9.935, 17.979], [4.454, 6.471, 15.779], [1.872, 10.072, 23.414], [8.19, 8.716, 18.026], [3.016, 8.322, 22.991], [6.793, 1.321, 21.588], [4.264, 4.829, 21.404], [1.544, 1.322, 21.601], [0.104, 10.272, 19.661], [0.431, 3.071, 21.883], [0.232, 4.616, 17.688], [8.254, 4.075, 14.149], [5.285, 8.238, 17.891], [9.563, 10.068, 23.354], [8.267, 8.318, 22.981], [4.386, 4.778, 19.321], [7.12, 3.069, 23.403], [9.478, 1.512, 19.292], [3.898, 8.108, 19.306], [0.43, 10.071, 21.883], [1.579, 3.07, 17.514], [6.794, 4.822, 21.589], [5.333, 6.536, 19.81], [8.214, 3.337, 19.026], [8.25, 9.962, 14.643], [6.79, 8.319, 21.596], [3.016, 4.821, 22.99], [9.562, 6.569, 23.351], [8.267, 4.819, 22.979], [0.346, 6.384, 19.655], [5.776, 10.002, 16.094], [4.313, 6.572, 23.366], [0.311, 1.534, 17.818], [1.87, 6.572, 23.41], [9.49, 4.867, 19.302], [3.123, 2.898, 12.509], [10.064, 7.509, 17.286], [4.315, 10.074, 23.36], [5.676, 6.569, 21.887], [8.82, 7.499, 17.964], [9.719, 2.074, 12.035], [3.007, 3.154, 18.947], [6.092, 6.586, 16.965], [6.954, 5.226, 13.179], [2.441, 10.092, 13.641], [9.53, 8.623, 15.597], [9.24, 3.198, 12.63], [5.355, 1.442, 17.638], [0.209, 2.068, 11.093], [7.431, 7.557, 15.732], [6.526, 8.865, 14.612], [1.384, 4.219, 13.303], [4.909, 2.069, 14.827], [2.572, 4.902, 16.766], [10.247, 8.411, 13.849], [8.268, 6.32, 18.382], [2.692, 3.861, 13.372], [1.306, 10.873, 13.729], [4.747, 9.206, 12.104]]}, "run_times": ["melt and quench of 2 cells with the learned potential PET-MAD, 64 runs (164 atoms): 2,344 to 6,112 s each on 4 vCPUs (AMD EPYC, Intel Xeon).", "r²SCAN relaxation, 128 runs (164 atoms): 100 to 1,274 s each on 16 vCPUs (AMD EPYC, Intel Xeon).", "HSE06 single point, 4 runs (164 atoms): 484 to 896 s each on 16 vCPUs (AMD EPYC, Intel Xeon)."]}